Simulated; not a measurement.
{"formula": "VPd6Al", "space_group": "P4/mmm", "property": "plasma frequency and Fermi velocity", "method": {"name": "r²SCAN", "program": "The DFT code and BoltzTraP2 26.3.1", "known_error": "In our tests on 28 metals, its plasma frequencies missed the measured ones by 13% in the median and were mostly too high, most of all in the magnets Fe and FeSn, at 1.7 and 2.6 times the measured."}, "notes": ["BoltzTraP2 interpolated the bands from 1391 irreducible k-points. The sums over the Fermi surface are at 300 K, without spin–orbit coupling. The plasma frequency is Drude's, unscreened. All electrons are taken to have one mean free path λ, which isn't calculated. Correlations that make electrons heavier are left out.", "These are the figures of the magnetic order that is given, and can change much with that order.", "The remaining notes are on the crystal's structure and ground state.", "r²SCAN can give a metal moments that are too large, or that the real one lacks, and can choose the wrong order."], "values": {"plasma_frequency_eV": 3.3, "rms_fermi_velocity_1e5_m_per_s": 3.22, "resistivity_times_mean_free_path_1e-16_ohm_m2": 16.3, "lowest_plasma_frequency_eV": 2.12, "highest_plasma_frequency_eV": 3.76, "resistivity_times_mean_free_path_along_best_axis_1e-16_ohm_m2": 13.2, "resistivity_times_mean_free_path_along_worst_axis_1e-16_ohm_m2": 31.1}, "structure": {"cell": {"a": 3.866, "c": 7.754}, "sites": [["V", "1a", 0, 0, 0], ["Pd", "1c", 0.5, 0.5, 0], ["Pd", "1d", 0.5, 0.5, 0.5], ["Pd", "4i", 0, 0.5, 0.2488], ["Al", "1b", 0, 0, 0.5]], "relaxed_in": "r²SCAN", "starting_structure": "a calculated one from the Alexandria database"}, "ground_state": {"method": "r²SCAN", "program": "dft", "energy_above_hull_meV_per_atom": 2, "magnetic_order": "antiferromagnetic"}, "notes_on_the_results": {"notes": ["The plasma frequency is 3.76 eV in the ab plane and 2.12 along c, with a root mean square of 3.30. On their own k-mesh, these sums have 0.58 states per eV and atom at the Fermi level.", "The resistivity times λ is 13.2 × 10⁻¹⁶ Ω m² in the ab plane and 31.1 along c, with a harmonic mean of 16.3."]}, "run_times": {"this_property": ["r²SCAN single point with band energies, 14 runs (16 atoms, 392 k-points, spin-polarised): from 33 s (bands at 38 k-points) to 86 s (bands at 320 k-points) on 16 vCPUs (AMD EPYC), summing to 14 min.", "BoltzTraP2, band interpolation and Boltzmann transport, 5 runs (16 atoms, 22 bands): from 6 s (38 irreducible k-points) to 26 s (1,391 irreducible k-points) on 4 vCPUs (AMD EPYC), summing to 56 s.", "Together these used 3.9 vCPU-hours."]}}